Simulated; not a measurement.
{"formula": "MoCrSi4", "space_group": "C2/m", "property": "optical response and colour of a metal", "method": {"name": "r²SCAN", "program": "dft", "known_error": "In our tests on 21 metals, its reflectance near 633 nm missed the measured one by 4 percentage points in the median, but by 19 to 28 in copper, TiN and AuAl₂, and in an earlier test by 38 in VN."}, "notes": ["The spectrum is that of independent particles, without local fields or spin–orbit coupling. The free electrons' damping isn't calculated, but taken as 0.1 eV. The transitions between bands are smeared by 0.1 eV, and their lifetimes, which would smooth peaks and dips, are left out.", "A reflectance is a flat surface's at normal incidence, and the colour is that of its mirror reflection in daylight. They and ε are means over polarisations. The film is free-standing and has that mean ε, and the sunlight is AM1.5G. The sphere is far smaller than the wavelength, and a value for a range is a mean over photon energy.", "The lowest plasmon is taken as the first energy at which ε₁ rises through zero with an ε₂ under 2, or under 5 if that zero is sharp.", "The remaining notes are on the crystal's structure and ground state.", "r²SCAN puts the magnetic metals Cr, Fe and Co too low in energy beside many of their compounds, so one that has been made can seem unstable, most of all where that element is among its competing phases."], "values": {"unscreened_plasma_energy_of_free_electrons_eV": 1.68, "least_unscreened_plasma_energy_over_polarisations_eV": 1.53, "polarisation_of_plasmon_and_onset": "in the direction in which the crystal conducts best", "lowest_plasmon_eV": null, "interband_onset_eV": 0.36, "reflectance_percent": {"450 nm": 51, "550 nm": 46, "633 nm": 45, "650 nm": 45}, "permittivity_at_633_nm": {"ε1": 23, "ε2": 9.3}, "interband_ε2": {"0.5 eV": 4.4, "0.75 eV": 5.3, "1 eV": 7.2, "1.25 eV": 7.3, "1.5 eV": 7.6, "2 eV": 9.2, "3 eV": 20, "5 eV": 24}, "colour_CIELAB": {"L*": 74, "a*": 0, "b*": -5, "C*": 5}, "sunlight_absorbed_by_an_opaque_piece_percent": 55, "daylight_through_a_10_nm_film_percent": 26, "width_of_hyperbolic_range_eV": 0.0, "absorption_of_a_small_sphere_in_water_um2_per_um3": {"400 to 700 nm": 3.4, "700 to 1350 nm": 1.5}, "mean_interband_ε2_from_800_to_2500_nm": 6.5}, "structure": {"cell": {"a": 8.271, "b": 3.139, "c": 6.253, "beta": 112.13}, "sites": [["Mo", "2a", 0, 0, 0], ["Cr", "2c", 0, 0, 0.5], ["Si", "4i", 0.3363, 0, 0.6601], ["Si", "4i", 0.3371, 0, 0.1776]], "relaxed_in": "r²SCAN", "starting_structure": "a calculated one from the Alexandria database"}, "ground_state": {"method": "r²SCAN", "program": "dft", "energy_above_hull_meV_per_atom": 24, "magnetic_order": "none"}, "notes_on_the_results": {"notes": ["The free electrons' plasma energy is 1.68 eV (2.0 perpendicular to the bc plane, 1.5 along b and 1.5 along c). The plasmon is given for light polarised in the direction in which the crystal conducts best. That polarisation's ε₁ first rises through zero at 0.34 eV, but with an ε₂ of 9.6 that is too damped to count as a plasmon. That polarisation has no plasmon up to 22 eV.", "Up to 8 eV, the mean ε₂ of the transitions between bands has local peaks of 26 at 4.2 eV and 28 at 5.5 eV. For light polarised in the direction in which the crystal conducts best, the ε₂ of the transitions between bands first reaches 1 at 0.36 eV.", "At 633 nm, depending on the polarisation, the reflectance runs from 42 to 49%, a contrast of 7 points.", "The absorption of a small sphere of it in water has no strong, clear peak between 0.5 and 5 eV, but rises to 19 μm² per μm³ by 5 eV. The sphere's plasmon needs ε₁ near −3.5 and a small ε₂.", "From 5.35 eV to 5.84 eV, ε₁ is negative for one polarisation and positive for another. But to count as hyperbolic it has to be larger in size than ε₂ in both, and no such range is 0.05 eV wide. Within that stretch it comes nearest at 5.57 eV, where ε is −4.5 + 30i along b and 3.7 + 25i at 39° from a."]}, "run_times": {"this_property": ["r²SCAN single point with independent-particle optics (6 atoms, 810 k-points, 58 bands, k·p interpolation between the k-points): 26 s on 4 vCPUs (AMD EPYC)."]}}